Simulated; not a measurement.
{"formula": "BaPd6Ag6", "space_group": "Immm", "property": "Bader charges", "method": {"name": "r²SCAN, with Bader's analysis of the density", "program": "our DFT code", "known_error": "In our tests on over 100 crystals, our DFT code's and VASP's mean charges of an element differed by 0.01 e in the median, and by about 0.3 e at most, in perchlorates, where our DFT code's match a calculation with all the electrons."}, "notes": ["Sites are numbered by element in the order of the structure's list, and are given only where an element's atoms differ by 0.05 e or more.", "A Bader charge is not an oxidation state: in a salt it's usually smaller, and in an alloy it also counts how the atoms share the space.", "Our own script averages the atoms' charges, and gives any maximum of the density on a bond between two like atoms of a non-metal or metalloid to those atoms.", "Electrons between the atoms, as in an electride, count as an atom's unless the density has a maximum there."], "values": {"mean_charges_e": {"Ba": 1.33, "Pd": -0.28, "Ag": 0.06}, "charges_of_unlike_sites_e": {"Ag1": 0.09, "Ag2": -0.02, "Ag3": 0.1}, "mean_basin_volumes_Å3": {"Ba": 23.5, "Pd": 17.7, "Ag": 17.7}}, "structure": {"cell": {"a": 5.377, "b": 9.372, "c": 9.382}, "sites": [["Ba", "2a", 0, 0, 0], ["Pd", "4j", 0.5, 0, 0.2292], ["Pd", "8k", 0.25, 0.25, 0.25], ["Ag", "4g", 0, 0.3549, 0], ["Ag", "4h", 0, 0.2791, 0.5], ["Ag", "4i", 0, 0, 0.351]], "relaxed_in": "r²SCAN", "starting_structure": "a calculated one from the Alexandria database"}, "ground_state": {"method": "r²SCAN", "program": "our DFT code", "energy_above_hull_meV_per_atom": 18, "magnetic_order": "none"}, "run_times": {"this_property": ["Our DFT code, r²SCAN single point with Bader charges (13 atoms, 360 k-points): 17 s on 16 vCPUs (Intel Xeon)."]}}